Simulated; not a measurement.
{"formula": "Sr3Ir4Ge4", "space_group": "Immm", "property": "relaxed structure and formation energy", "method": {"name": "r²SCAN", "program": "our DFT code", "known_error": "On alloys and other crystals with few anions or none in our tests, it missed measured formation enthalpies by 0.05 eV per atom and volumes by 1.5% on average. Its competing phases and elements may have used any of our builds. Put on one zero, their energies agreed within 0.13 meV per atom in nine of ten, but about one magnetic run in fifty ended in another state."}, "notes": ["A learned potential took the relaxation's first steps, and DFT finished it. No distortion of lower symmetry was looked for, except any that an order of spins or orbitals brings, so the crystal may be unstable against one.", "The values with spin–orbit coupling rest on a further run, with no atom moved. All the others leave it out. In our tests on six compounds, our DFT code and VASP differed by 0.01 eV per atom on average in the coupling's effect on the formation energy.", "The hull is built from a list of measured and predicted phases of these elements, in the same method. Most of those were relaxed by a learned potential and then loosely by DFT, which in a few left the potential's cell as it was.", "In our tests the cohesive energies of 22 transition metals missed by 0.4 eV per atom on average, and a compound carries its elements' errors in proportion.", "The states at the Fermi level are averaged over about 0.1 eV.", "A label such as Sr1 counts that element's sites, in the structure's order.", "The formation energy is relative to fcc Sr (ferromagnetic in r²SCAN, unlike the real metal; the moments lower that metal by about 8 meV per Sr atom), fcc Ir and diamond Ge."], "values": {"formation_energy_eV_per_atom": -0.656, "energy_above_hull_meV_per_atom": 51, "cohesive_energy_eV_per_atom": 5.15, "band_gap_eV": 0.0, "states_at_fermi_level_per_eV_per_atom": 0.41, "unenhanced_sommerfeld_coefficient_mJ_per_K2_per_mol_of_atoms": 0.97, "density_g_per_cm3": 9.52, "volume_Å3_per_atom": 20.96, "magnetic_order": "none", "formation_energy_with_spin_orbit_eV_per_atom": -0.637, "band_gap_with_spin_orbit_eV": 0.0, "states_at_fermi_level_with_spin_orbit_per_eV_per_atom": 0.44, "dimensions_of_bonding": 3, "is_polar": false, "nearest_neighbours_Å": {"Ir–Ge": 2.42, "Sr–Ir": 3.23, "Sr–Ge": 3.25}, "neighbours": {"Sr1": "8 Ge at 3.29 Å and 4 Ir at 3.36 Å", "Sr2": "8 Ir (4 at 3.23, 2 at 3.34 and 2 at 3.44 Å) and 6 Ge (2 at 3.25 and 4 at 3.30 Å) [1 more Ge at 3.93 Å]", "Ir1": "4 Ge (2 at 2.45 and 2 at 2.54 Å), 4 Ir at 3.02 Å and 4 Sr (2 at 3.34 and 2 at 3.44 Å)", "Ir2": "3 Ge (2 at 2.42 and 1 at 2.49 Å) and 6 Sr (4 at 3.23 and 2 at 3.36 Å)", "Ge1": "2 Ir at 2.42 Å, 1 Ge at 2.60 Å and 6 Sr (2 at 3.25 and 4 at 3.29 Å)", "Ge2": "5 Ir (2 at 2.45, 1 at 2.49 and 2 at 2.54 Å) and 4 Sr at 3.30 Å [1 more Sr at 3.93 Å]"}, "lowest_mixture_of_other_formulas": [{"formula": "SrIr2Ge2", "space_group": "I4/mmm", "share_of_atoms": 0.682, "formation_energy_eV_per_atom": -0.721, "structure_is_from": "the Materials Project"}, {"formula": "Sr3Ir2Ge2", "space_group": "Pbcm", "share_of_atoms": 0.318, "formation_energy_eV_per_atom": -0.632, "structure_is_from": "Alexandria"}], "energy_above_that_mixture_meV_per_atom": 37}, "structure": {"cell": {"a": 4.147, "b": 4.39, "c": 25.332}, "sites": [["Sr", "2a", 0, 0, 0], ["Sr", "4j", 0.5, 0, 0.146], ["Ir", "4i", 0, 0, 0.2492], ["Ir", "4j", 0.5, 0, 0.3994], ["Ge", "4i", 0, 0, 0.4487], ["Ge", "4j", 0.5, 0, 0.3011]], "relaxed_in": "r²SCAN", "before_relaxation": {"source": "a calculated one from the Alexandria database", "space_group": "Immm", "cell": {"a": 4.174, "b": 4.408, "c": 25.65}, "sites": [["Sr", "2a", 0, 0, 0], ["Sr", "4j", 0.5, 0, 0.146], ["Ir", "4i", 0, 0, 0.2492], ["Ir", "4j", 0.5, 0, 0.3996], ["Ge", "4i", 0, 0, 0.4489], ["Ge", "4j", 0.5, 0, 0.3015]]}}, "notes_on_the_results": {"notes": ["The crystal lies 51 meV per atom above another structure of this formula, one built by analogy with a form of Sr₃Ir₄Sn₄, in space group I-43m. That structure has a formation energy of −0.707 eV per atom and 20.8 Å³ per atom, and is listed with 11 atoms in its primitive cell. On its own mesh of k-points, that structure's gap is zero in r²SCAN.", "No lower state came from starting with parallel or opposed spins."]}, "run_times": {"relaxation_and_ground_state": ["The learned potential PET-MAD, first guess at the structure, which DFT may not use (11 atoms): 16 s on 4 vCPUs (Intel Xeon).", "Our DFT code, r²SCAN single point, 8 runs (11 atoms): from 9 s (144 k-points, light settings) to 25 s (144 k-points, spin-polarised, light settings) on 4 vCPUs (AMD EPYC), summing to 2.1 min.", "Our DFT code, r²SCAN single point, 4 runs (22 atoms, spin-polarised, light settings): from 14 s (100 k-points) to 31 s (72 k-points) on 16 vCPUs, summing to 97 s.", "Our DFT code, r²SCAN relaxation (11 atoms, 200 k-points, 5 steps): 23 s on 16 vCPUs (Intel Xeon).", "Our DFT code, r²SCAN single point with band energies (11 atoms, 200 k-points, bands at 174 k-points): 10 s on 16 vCPUs (AMD EPYC).", "Our DFT code, r²SCAN single point with density of states (11 atoms, 147 k-points, 1,176-point k-mesh for the density of states): 20 s on 16 vCPUs (Intel Xeon).", "Our DFT code, r²SCAN+SOC single point with density of states (11 atoms, 147 k-points, 1,176-point k-mesh for the density of states): 37 s on 16 vCPUs (AMD EPYC).", "Together these used 59 vCPU-minutes."]}}